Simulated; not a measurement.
{"formula": "Tl2InVF6", "space_group": "P-1", "property": "magnetic ordering temperature, exchange couplings and magnons", "method": {"name": "r²SCAN+U (U = 1 eV on V) fit to collinear orders' energies, with a classical Monte Carlo", "program": "The DFT code and UppASD 6.0.2", "known_error": "On oxides and fluorides with a U it was mostly too low, and came within a quarter of the measured ordering temperature for 7 of 9 in our first test but only 1 of 11 in a second, where it gave 0.1 to 2 times the measured one, and it was far too high for a ferromagnetic iodide."}, "notes": ["These values belong to the calculated collinear order, which may well not be the real one, and another order would have others.", "The couplings are from the energies of collinear orders, with the relaxed crystal held. 20 runs were made, in cells of up to 40 atoms. The k-meshes have 18 to 32 points.", "The model leaves out anisotropy, which can hold a collinear order against a small gain.", "The Curie–Weiss temperature is much rougher than an ordering temperature, and can have the wrong sign where couplings compete.", "A coupling's neighbours are the number of such pairs that an atom of its first site has, on average.", "With the same couplings, quantum spins S would have mean-field and Curie–Weiss temperatures (S + 1)/S times as large as these classical ones.", "With a U the couplings and magnons may still be too strong. Classical spins order too low, which can hide that in the temperature.", "The values leave out spin–orbit coupling.", "The remaining notes are on the crystal's structure and ground state.", "In our tests on five chlorides and bromides, the gap in r²SCAN with a U was up to 1.5 eV too narrow. We have tested no fluoride, whose gap may be several eV too narrow.", "r²SCAN+U can choose the wrong magnetic order, or give one to a crystal that really has none."], "caution": "Some of these results are doubtful; see the notes after them.", "structure": {"cell": {"a": 6.025, "b": 6.056, "c": 6.508, "alpha": 64.27, "beta": 63.91, "gamma": 60.8}, "sites": [["Tl", "2i", 0.2483, 0.249, 0.269], ["In", "1a", 0, 0, 0], ["V", "1h", 0.5, 0.5, 0.5], ["F", "2i", 0.2284, 0.3325, 0.6502], ["F", "2i", 0.2487, 0.7911, 0.6341], ["F", "2i", 0.3722, 0.6815, 0.2247]], "relaxed_in": "r²SCAN+U (U = 1 eV on V)", "starting_structure": "a calculated one from the Alexandria database"}, "values": {"curie_temperature_K": null, "mean_field_temperature_K": null, "curie_weiss_temperature_K": -0.46, "model_keeps_the_order": false, "magnon_bandwidth_meV": null, "mean_spins_with_what_they_induce_μB": {"V": 2.0}, "chief_couplings": [{"pair": "V–V", "distance_Å": 6.02, "neighbours": 2, "J_meV": 0.02}, {"pair": "V–V", "distance_Å": 6.11, "neighbours": 2, "J_meV": -0.02}, {"pair": "V–V", "distance_Å": 6.51, "neighbours": 2, "J_meV": -0.03}, {"pair": "V–V", "distance_Å": 6.65, "neighbours": 2, "J_meV": 0.01}, {"pair": "V–V", "distance_Å": 6.69, "neighbours": 2, "J_meV": -0.01}, {"pair": "V–V", "distance_Å": 8.91, "neighbours": 2, "J_meV": -0.03}]}, "ground_state": {"method": "r²SCAN+U", "program": "dft", "energy_above_hull_meV_per_atom": 46, "magnetic_order": "ferromagnetic", "kind_of_order_is_decided_in_this_method": false}, "notes_on_the_results": {"notes": ["They are fitted to E = −Σ J e·e over pairs of unit vectors, so a positive J favours parallel spins. There are 7 couplings, out to 8.9 Å, which take in those of longer bonds. Of the couplings, 1 is too small to tell from none, and taken as none. The fit misses the energies by 0.01 meV per spin, where those energies span 0.17 meV per spin. One of the orders lies 0.13 meV per spin below the calculated order.", "All of one atom's couplings add up to: V −0.12 meV.", "Cooled in UppASD, the model ends in another collinear order, 0.13 meV per spin below this order. In that state the V–V pairs at 6.11 Å that are parallel in this order have a mean cosine of −1.00, and the V–V pairs at 8.91 Å that are parallel in this order have a mean cosine of −1.00.", "In a classical Monte Carlo (UppASD) the cooled state orders at 0.35 K, against 0.54 K in mean field. Since that state isn't the collinear order that was calculated, neither of its temperatures is given as a value.", "The remaining notes are on the crystal's structure and ground state.", "The magnetic order is undecided, since the lowest states are too close to rank with confidence.", "The gap depends on the order: in r²SCAN+U and on the same k-points, another state, with opposed spins and no net moment, has a gap that is 0.06 eV wider."]}, "run_times": {"this_property": ["r²SCAN+U single point, 20 runs (spin-polarised): from 8 s (20 atoms, 24 k-points) to 37 s (40 atoms, 18 k-points) on 16 vCPUs (Intel Xeon), summing to 6.1 min.", "UppASD, classical Heisenberg Monte Carlo temperature scan with the model's ground state (1 spin and 6 couplings per cell, supercells of some thousands of spins): 34 s on 16 vCPUs (AMD EPYC).", "Together these used 1.8 vCPU-hours."]}}